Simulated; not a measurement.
{"formula": "Mg2SeS", "space_group": "R-3m", "property": "pair of antisites", "of": {"defect": "S and Se on each other's sites", "charge": 0}, "method": {"name": "r²SCAN supercell, relaxed in a fixed cell", "program": "dft", "known_error": "It wasn't checked against measurement; in our tests larger cells changed it by up to 0.52 eV, and may change it by more where the two atoms aren't neighbours or leave their sites."}, "notes": ["Two nearby atoms of unlike elements, from among S and Se, were exchanged in a supercell of 64 atoms that repeats every 10.7 Å, and all atoms were relaxed in the fixed cell.", "Only the neutral defect was calculated, though in a crystal with a gap a charged one may cost less.", "The remaining notes are on the crystal's structure and ground state.", "The gap in r²SCAN is typically 20 to 30% too narrow, by our tests."], "caution": "Some of these results are doubtful; see the notes after them.", "structure": {"cell": {"a": 3.775, "c": 18.497}, "sites": [["Mg", "6c", 0, 0, 0.2469], ["Se", "3a", 0, 0, 0], ["S", "3b", 0, 0, 0.5]], "relaxed_in": "r²SCAN", "starting_structure": "a calculated one from the Alexandria database"}, "values": {"energy_to_exchange_two_nearby_atoms_eV": 0.01}, "ground_state": {"method": "r²SCAN", "program": "dft", "energy_above_hull_meV_per_atom": 19, "magnetic_order": "none"}, "notes_on_the_results": {"notes": ["The pair is S–Se (3.78 Å), whose exchange takes 0.01 eV.", "The mean distance to the atoms that were nearest to each site goes from 2.64 to 2.69 Å with Se on S's site (6 Mg) and from 2.70 to 2.64 Å with S on Se's site (6 Mg).", "The crystal's gap in r²SCAN is 2.66 eV, and the swap leaves no level deep in it, and no free electrons or holes.", "A learned potential (PET-OMat) gave DFT its first guess, and found no other low minimum by pushing the atoms around this pair, leaving aside any in which it goes back. The relaxation kept any symmetry that the pair has, which may be all that stops its atoms from going back."]}, "run_times": {"this_property": ["The learned potential PET-OMat, relaxations of a supercell with an antisite pair (64 atoms, 1 defect position): 34 s on 16 vCPUs (AMD EPYC).", "r²SCAN relaxation in a fixed cell, 2 runs (64 atoms, 4 k-points): 17 s (3 steps) and 19 s (4 steps) on 16 vCPUs (AMD EPYC).", "r²SCAN single point, 3 runs (64 atoms): from 20 s (4 k-points, spin-polarised) to 39 s (3×3×3 k-mesh) on 16 vCPUs (AMD EPYC), summing to 80 s.", "r²SCAN single point, 2 runs (4 atoms): 5 s (64 k-points) and 6 s (432 k-points) on 4 vCPUs (AMD EPYC).", "Together these used 41 vCPU-minutes.", "Its runs, timed or not, include those on the perfect crystal."]}}